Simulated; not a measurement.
{"formula": "CaCu4Ge", "space_group": "F-43m", "property": "band gap under pressure", "method": {"name": "r²SCAN, from cells of slightly less and more volume with the shape and atoms relaxed, at 0 K", "program": "dft", "known_error": "In our tests of r²SCAN on nine mostly stiff crystals without moments, the gap's dE/d ln V was on average 1.0 eV from the measured one and its dE/dP 7 meV per GPa, though a soft crystal's error per GPa can be many times that."}, "notes": ["The remaining notes are on the crystal's structure and ground state.", "In an intermetallic compound, boride, carbide or silicide of a transition metal, the gap in r²SCAN can be too wide as well as too narrow."], "caution": "Some of these results are doubtful; see the notes after them.", "structure": {"cell": {"a": 7.059}, "sites": [["Ca", "4a", 0, 0, 0], ["Cu", "16e", 0.6248, 0.6248, 0.6248], ["Ge", "4c", 0.25, 0.25, 0.25]], "relaxed_in": "r²SCAN", "starting_structure": "a calculated one from the Alexandria database"}, "values": {"gap_slope_with_pressure_meV_per_GPa": 4.0, "gap_slope_with_log_volume_eV": -0.41, "least_direct_gap_slope_with_log_volume_eV": -2.97, "hydrostatic_bulk_modulus_GPa": 102}, "ground_state": {"method": "r²SCAN", "program": "dft", "energy_above_hull_meV_per_atom": 135, "band_gap_eV": 0.11, "magnetic_order": "none"}, "notes_on_the_results": {"notes": ["With 1% less and more volume (steps of 0.01 in ln V), and the shape and atoms relaxed, the pressure changes by +1.04 and −0.99 GPa, which is a bulk modulus of 102 GPa.", "The r²SCAN gap changes by +4 meV when squeezed and by −4 meV when stretched, so dE/d ln V is −0.41 eV and dE/dP is 4.0 meV per GPa.", "The least direct gap changes by +30 meV when squeezed and by −29 meV when stretched, so its dE/d ln V is −2.97 eV and its dE/dP is 29.3 meV per GPa.", "A slope of under 1 eV in the volume is within the method's error, so even its sign is unsure."]}, "run_times": {"this_property": ["r²SCAN relaxation in a fixed cell, 3 runs (6 atoms, 432 k-points, 3 steps): 6 to 12 s each on 4 vCPUs, summing to 24 s.", "r²SCAN single point with band energies, 3 runs (6 atoms, bands at 70 k-points): from 13 s (7×7×7 k-mesh) to 27 s (6×6×6 k-mesh) on 4 vCPUs (Intel Xeon), summing to 55 s.", "Together these used 5.3 vCPU-minutes."]}}